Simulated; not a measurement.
{"formula": "Ti8Au2C3N3", "space_group": "P-3m1", "property": "Bader charges", "method": {"name": "r²SCAN, with Bader's analysis of the density", "program": "our DFT code", "known_error": "In our tests on over 100 crystals, our DFT code's and VASP's mean charges of an element differed by 0.01 e in the median, and by about 0.3 e at most, in perchlorates, where our DFT code's match a calculation with all the electrons."}, "notes": ["Sites are numbered by element in the order of the structure's list, and are given only where an element's atoms differ by 0.05 e or more.", "A Bader charge is not an oxidation state: in a salt it's usually smaller, and in an alloy it also counts how the atoms share the space.", "Our own script averages the atoms' charges, and gives any maximum of the density on a bond between two like atoms of a non-metal or metalloid to those atoms.", "Electrons between the atoms, as in an electride, count as an atom's unless the density has a maximum there.", "The values leave out spin–orbit coupling."], "values": {"mean_charges_e": {"Ti": 1.69, "Au": -1.15, "C": -1.89, "N": -1.86}, "charges_of_unlike_sites_e": {"Ti1": 1.62, "Ti2": 1.57, "Ti3": 1.76, "Ti4": 1.81, "N1": -1.82, "N2": -1.88}, "mean_basin_volumes_Å3": {"Ti": 8.5, "Au": 23.3, "C": 12.5, "N": 11.5}}, "structure": {"cell": {"a": 3.04, "c": 23.374}, "sites": [["Ti", "2c", 0, 0, 0.1559], ["Ti", "2c", 0, 0, 0.3482], ["Ti", "2d", "1/3", "2/3", 0.0518], ["Ti", "2d", "1/3", "2/3", 0.447], ["Au", "2d", "1/3", "2/3", 0.2522], ["C", "1a", 0, 0, 0], ["C", "2d", "1/3", "2/3", 0.8906], ["N", "1b", 0, 0, 0.5], ["N", "2d", "1/3", "2/3", 0.6043]], "relaxed_in": "r²SCAN", "starting_structure": "a calculated one from the Open Quantum Materials Database"}, "ground_state": {"method": "r²SCAN", "program": "our DFT code", "energy_above_hull_meV_per_atom": 46, "magnetic_order": "none"}, "run_times": {"this_property": ["Our DFT code, r²SCAN single point with Bader charges (16 atoms, 576 k-points): 12 s on 16 vCPUs (AMD EPYC)."]}}